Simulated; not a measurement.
{"formula": "LiCa2Mn2Si5O14(OH)", "space_group": "P-1", "property": "relaxed structure and formation energy", "method": {"name": "r²SCAN+U (U = 1.7 eV on Mn)", "program": "dft", "known_error": "On oxides and halides with a U in our tests, it missed measured formation enthalpies by 0.03 eV per atom and volumes by 1% on average. Its competing phases and elements may have used any of our builds. Put on one zero, their energies agreed within 0.13 meV per atom in nine of ten, but about one magnetic run in fifty ended in another state."}, "notes": ["The hull is built from a list of measured and predicted phases of these elements, in the same method. Most of those were relaxed by a learned potential and then loosely by DFT, which in a few left the potential's cell as it was.", "The energies of the metals with a U, and of O₂, F₂ and Cl₂, each have a shift that is fitted to measured formation enthalpies.", "A label such as Ca1 counts that element's sites, in the structure's order.", "Our list of phases has no other structure of this formula, so none was compared.", "Its gap is called direct or indirect in the zone of the magnetic cell, which is twice as large as the crystal's primitive cell and folds its bands.", "In our tests on oxides of divalent Mn or Ni, the gap in r²SCAN with a U was mostly too narrow, by up to 1.8 eV.", "r²SCAN+U can choose the wrong magnetic order, or give one to a crystal that really has none."], "caution": "Some of these results are doubtful; see the notes after them.", "structure": {"cell": {"a": 6.843, "b": 7.691, "c": 11.761, "alpha": 106.14, "beta": 92, "gamma": 94.71}, "sites": [["Li", "2i", 0.1798, 0.3606, 0.3926], ["Ca", "2i", 0.2178, 0.7646, 0.9767], ["Ca", "2i", 0.3605, 0.1892, 0.5597], ["Mn", "2i", 0.3179, 0.957, 0.2638], ["Mn", "2i", 0.4411, 0.4073, 0.8524], ["H", "2i", 0.0139, 0.0803, 0.379], ["Si", "2i", 0.0754, 0.5347, 0.1791], ["Si", "2i", 0.149, 0.7188, 0.4479], ["Si", "2i", 0.2064, 0.0009, 0.7812], ["Si", "2i", 0.2829, 0.1923, 0.0494], ["Si", "2i", 0.3924, 0.6566, 0.6531], ["O", "2i", 0.0019, -0.0016, 0.2909], ["O", "2i", 0.0479, 0.215, 0.4906], ["O", "2i", 0.0905, 0.557, 0.3234], ["O", "2i", 0.1166, 0.3175, 0.12], ["O", "2i", 0.1406, 0.4573, 0.8734], ["O", "2i", 0.1638, 0.0685, 0.9217], ["O", "2i", 0.245, 0.6734, 0.1516], ["O", "2i", 0.2528, 0.5992, 0.5272], ["O", "2i", 0.2644, 0.7902, 0.7556], ["O", "2i", 0.3064, 0.8782, 0.4341], ["O", "2i", 0.3357, 0.0392, 0.1097], ["O", "2i", 0.3782, 0.1234, 0.7429], ["O", "2i", 0.411, 0.2305, 0.371], ["O", "2i", 0.4321, 0.477, 0.6886], ["O", "2i", 0.4639, 0.3227, 0.0259]], "relaxed_in": "r²SCAN+U (U = 1.7 eV on Mn)", "before_relaxation": {"source": "a measured one from the Crystallography Open Database", "space_group": "P-1", "cell": {"a": 6.81, "b": 7.647, "c": 11.731, "alpha": 105.93, "beta": 91.87, "gamma": 94.47}, "sites": [["Li", "2i", 0.1662, 0.343, 0.3724], ["Ca", "2i", 0.2133, 0.7661, 0.9767], ["Ca", "2i", 0.3606, 0.194, 0.5587], ["Mn", "2i", 0.3185, 0.9561, 0.2632], ["Mn", "2i", 0.4388, 0.4061, 0.8529], ["H", "2i", 0.02, 0.062, 0.383], ["Si", "2i", 0.0766, 0.5363, 0.1798], ["Si", "2i", 0.1534, 0.7185, 0.4471], ["Si", "2i", 0.199, 0.0026, 0.7817], ["Si", "2i", 0.2848, 0.1926, 0.0502], ["Si", "2i", 0.3916, 0.6602, 0.6556], ["O", "2i", 0.0095, 0.0024, 0.2889], ["O", "2i", 0.0439, 0.2071, 0.4924], ["O", "2i", 0.0856, 0.5601, 0.3241], ["O", "2i", 0.121, 0.3185, 0.1244], ["O", "2i", 0.1377, 0.4566, 0.8757], ["O", "2i", 0.1627, 0.0718, 0.9238], ["O", "2i", 0.2481, 0.6747, 0.153], ["O", "2i", 0.253, 0.6034, 0.53], ["O", "2i", 0.2628, 0.7919, 0.7588], ["O", "2i", 0.3107, 0.8769, 0.4314], ["O", "2i", 0.3384, 0.0383, 0.1096], ["O", "2i", 0.3719, 0.1242, 0.7419], ["O", "2i", 0.4122, 0.226, 0.3686], ["O", "2i", 0.4328, 0.4792, 0.6906], ["O", "2i", 0.4651, 0.3231, 0.0261]]}}, "values": {"formation_energy_eV_per_atom": -2.917, "energy_above_hull_meV_per_atom": 0, "band_gap_eV": 3.81, "gap_is_direct": true, "least_direct_gap_eV": 3.81, "density_g_per_cm3": 3.25, "volume_Å3_per_atom": 11.37, "magnetic_order": "antiferromagnetic", "kind_of_order_is_decided_in_this_method": false, "net_moment_μB_per_formula_unit": 0.0, "dimensions_of_bonding": 3, "is_polar": false, "nearest_neighbours_Å": {"H–O": 1.05, "Si–O": 1.59, "Li–O": 1.93, "Mn–O": 2.08, "Ca–O": 2.3}, "neighbours": {"Li": "4 O at 1.93 to 2.07 Å [LiO₄, with angles of 76 to 133°]", "Ca1": "8 O (7 at 2.31 to 2.69 and 1 at 3.13 Å) and 1 Si at 3.05 Å [2 more O at 3.60 to 3.65 Å]", "Ca2": "6 O at 2.30 to 2.43 Å [CaO₆ octahedron, angles 77 to 115°]", "Mn1 and Mn2": "6 O at 2.08 to 2.31 Å [MnO₆ octahedron, angles 80 to 99°]", "H": "1 O at 1.05 Å, facing 1 O at 1.43 Å (O–H···O 170°)", "Si1, Si2, Si3, Si4 and Si5": "4 O at 1.59 to 1.68 Å [SiO₄ tetrahedron, angles 100 to 117°]", "O1": "1 H at 1.05 Å, 1 Si at 1.63 Å and 1 Mn at 2.23 Å (Si–O–Mn 142°)", "O2": "1 H at 1.43 Å (bonded to another atom), 1 Si at 1.60 Å, 1 Li at 2.01 Å and 1 Ca at 2.30 Å", "O3 and O8": "2 Si at 1.65 to 1.66 Å (133 to 138° apart) and 1 Li at 2.03 to 2.07 Å", "O4 and O9": "2 Si at 1.65 to 1.68 Å (134 to 141° apart) and 1 Ca at 2.47 to 2.69 Å", "O5, O11 and O14": "1 Si at 1.59 Å, 1 Mn at 2.08 to 2.14 Å and 1 Ca at 2.31 to 2.34 Å", "O6": "2 Si at 1.63 and 1.68 Å (138° apart) and 2 Ca at 2.64 and 3.13 Å", "O7, O12 and O15": "1 Si at 1.60 to 1.61 Å, 2 Mn at 2.20 to 2.31 Å and 1 Ca at 2.33 to 2.36 Å", "O10": "1 Si at 1.61 Å, 1 Mn at 2.25 Å and 2 Ca at 2.38 and 2.43 Å", "O13": "1 Si at 1.62 Å, 1 Li at 1.93 Å, 1 Mn at 2.16 Å and 1 Ca at 2.36 Å"}, "shortest_distances_of_other_pairs_Å": {"Li–Si": 2.68, "Li–Ca": 2.94, "Si–Si": 3.05, "Ca–Mn": 3.26, "Mn–Si": 3.27, "Li–Mn": 3.28, "Mn–Mn": 3.35, "Ca–Ca": 3.59, "Li–Li": 3.91}, "lowest_mixture_of_other_formulas": [{"formula": "CaMn4Si5O15", "space_group": "P-1", "share_of_atoms": 0.481, "formation_energy_eV_per_atom": -2.848, "structure_is_from": "the Materials Project"}, {"formula": "Ca3Si3O8(OH)2", "space_group": "P-1", "share_of_atoms": 0.346, "formation_energy_eV_per_atom": -2.988, "structure_is_from": "the Materials Project"}, {"formula": "Li2Si2O5", "space_group": "Ccc2", "share_of_atoms": 0.173, "formation_energy_eV_per_atom": -2.916, "structure_is_from": "the Materials Project"}], "energy_above_that_mixture_meV_per_atom": -8}, "measured": ["Measured at an unlisted temperature: a = 6.810 Å, b = 7.647 Å, c = 11.731 Å, α = 105.93°, β = 91.87° and γ = 94.47° (Yang et al., Acta Crystallographica E, 2011; COD 2232927). The relaxed volume is 1.2% larger. In the measured cell, the relaxed fractional coordinates put every atom within 0.25 Å of its measured place. One Li atom's 4 nearest O in the measured crystal lie at a mean of 2.10 Å, and in the relaxed one the same atoms lie at a mean of 2.01 Å. Either the calculation or the measurement may be at fault, since published coordinates are often much less sure than the cell.", "Measured: density 3.27 g/cm³ (lithiomarsturite, calculated from X-ray cell).", "Measured: density 3.32 g/cm³ (lithiomarsturite, measured specific gravity, natural sample).", "Measured: volume 11.24 Å³/atom (293 K, diffraction)."], "notes_on_the_results": {"notes": ["DFT reaches this structure both by itself and after a learned potential has taken the relaxation's first steps. No distortion of lower symmetry was looked for, except any that an order of spins or orbitals brings, so the crystal may be unstable against one.", "Through its 4 O, Li shares edges with 1 Ca and 1 Si, and corners with 1 Mn and 4 Si. Through its 8 O, Ca1 shares edges with 1 Ca, 3 Mn and 4 Si, and corners with 4 Si. Through its 6 O, Ca2 shares edges with 1 Li, 1 Ca and 3 Mn, and corners with 6 Si. Through its 6 O, Mn1 shares edges with 3 Ca and 1 Mn, and corners with 1 Li and 6 Si. Through its 6 O, Mn2 shares edges with 3 Ca and 2 Mn, and corners with 6 Si. Through its 4 O, each Si shares edges with 0 to 1 Li and 0 to 2 Ca, and corners with 0 to 2 Li, 1 to 3 Ca, 1 to 3 Mn and 2 Si (Si–O–Si 133 to 141°).", "The formation energy is relative to bcc Li, fcc Ca, Mn's fitted energy, H₂ molecules, diamond Si and O₂'s fitted energy.", "The relaxed crystal is itself among the listed phases, one from the Materials Project, and the Materials Project or the COD lists a sample in its space group.", "The magnetic order is undecided, since the lowest states are too close to rank with confidence.", "Occupations of the d shells' natural orbitals, out of 1 for each spin, with U = 1.7 eV on Mn: Mn1, majority 1.00 × 3, 0.99 × 2 and minority 0.09, 0.08, 0.03, 0.02 × 2; Mn2, majority 1.00 × 3, 0.99 × 2 and minority 0.08 × 2, 0.03, 0.02 × 2."]}, "run_times": {"relaxation_and_ground_state": ["The learned potential PET-OMat, first guess at the structure, which DFT may not use (52 atoms): 16 s on 4 vCPUs (Intel Xeon).", "r²SCAN+U single point, 45 runs (spin-polarised): from 15 s (52 atoms, 18 k-points, light settings) to 84 s (104 atoms, 45 k-points) on 16 vCPUs, summing to 21 min.", "r²SCAN+U relaxation, 2 runs (52 atoms, 18 k-points, spin-polarised): 41 s (7 steps) and 48 s (8 steps) on 16 vCPUs (AMD EPYC).", "r²SCAN+U single point with band energies, 2 runs (104 atoms, 45 k-points, spin-polarised): 3.3 min (bands at 48 k-points) and 3.9 min (bands at 7 k-points) on 16 vCPUs.", "Together these used 8.0 vCPU-hours."]}}